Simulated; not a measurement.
{"material": "amorphous Zr₆₇Lu₃₃ oxynitride with 50% N", "nominal_atomic_percent": {"Lu": 13.37, "N": 29.74, "O": 29.74, "Zr": 27.15}, "how_its_cells_were_made": "The learned potential PET-MAD-S 1.6 cooled 6 melts of about 98 atoms (starting temperature 4000 to 4400 K) at 88 to 850 K/ps, with its pressure corrected to DFT's, to 45% of their starting temperature, and then to 300 K in a few ps. VASP, in r²SCAN+rVV10 without spin, then relaxed each glass's atoms and volume at 0 K. Springs kept the hot anions from pairing. So fast a quench leaves more disorder than a real glass has, and the composition may really crystallise or unmix.", "cell": "Number 2 of 6. One cell's values scatter about the glass's.", "atoms_in_the_cell": {"Lu": 13, "N": 29, "O": 30, "Zr": 27}, "structure": {"method": "A learned potential's quench, last relaxed in r²SCAN+rVV10 by our DFT code.", "cubic_cell_side_angstrom": 11.136, "positions_angstrom": {"Lu": [[1.14, 10.78, 10.17], [6.35, 10.92, 5.88], [6.99, 5.47, 8.47], [2.98, 8.81, 4.95], [6.95, 6.75, 0.52], [4.27, 7.29, 9.74], [9.49, 7.04, 9.33], [0.06, 8.76, 6.03], [3.35, 1.15, 4.92], [7.78, 2.9, 5.69], [1.22, 4.85, 0.18], [10.32, 3.48, 3.68], [5.91, 9.04, 2.76]], "N": [[6.86, 1.85, 2.94], [8.93, 4.49, 5.02], [3.15, 3.71, 8.4], [5.08, 2.62, 0.63], [2.38, 8.52, 1.84], [3.67, 2.51, 3.16], [1.57, 5.51, 2.25], [8.65, 2.41, 7.9], [2.8, 9.1, 9.88], [10.31, 10.42, 3.81], [11.07, 1.54, 9.26], [7.37, 10.12, 4.11], [10.85, 9.0, 9.76], [5.86, 3.36, 8.79], [11.0, 10.97, 0.85], [7.52, 10.93, 7.67], [4.97, 7.91, 0.81], [8.44, 5.35, 10.4], [1.98, 9.14, 7.13], [9.45, 7.26, 4.8], [7.92, 2.28, 10.94], [1.96, 10.86, 4.06], [6.31, 4.54, 4.55], [4.63, 7.74, 3.85], [9.64, 5.26, 2.42], [3.25, 4.2, 5.64], [8.01, 8.36, 10.68], [9.45, 1.75, 4.88], [0.21, 6.96, 7.27]], "O": [[9.09, 5.25, 7.85], [2.97, 6.79, 5.82], [10.35, 8.33, 1.98], [3.3, 5.67, 0.05], [1.03, 2.49, 3.98], [1.0, 8.18, 4.19], [6.94, 4.89, 1.84], [2.39, 0.05, 0.82], [1.81, 1.46, 6.37], [6.16, 0.08, 10.17], [7.53, 7.61, 2.57], [0.53, 5.18, 4.77], [4.08, 5.17, 3.13], [2.78, 6.46, 8.54], [5.19, 8.89, 8.51], [5.42, 5.49, 6.98], [4.99, 10.83, 1.7], [2.73, 0.62, 8.9], [10.53, 3.51, 10.98], [5.66, 5.74, 10.11], [0.41, 3.97, 7.62], [5.58, 1.85, 6.04], [2.45, 3.07, 0.01], [8.97, 11.03, 9.93], [9.62, 2.25, 2.04], [8.24, 10.91, 1.39], [7.68, 7.61, 8.17], [4.27, 10.44, 5.96], [10.72, 10.79, 6.66], [0.32, 6.18, 9.96]], "Zr": [[4.75, 3.55, 7.03], [1.25, 7.86, 8.9], [3.65, 9.57, 0.63], [0.23, 0.74, 4.99], [5.62, 3.5, 2.88], [9.53, 0.48, 8.03], [9.89, 1.39, 0.13], [8.94, 8.84, 3.6], [6.52, 0.98, 0.96], [1.68, 2.23, 8.19], [3.48, 10.06, 8.02], [0.1, 6.62, 3.07], [8.65, 4.12, 0.81], [3.32, 1.79, 1.3], [2.33, 4.11, 3.8], [7.98, 5.71, 3.66], [3.5, 6.78, 1.93], [0.89, 9.94, 2.51], [4.69, 5.97, 5.0], [8.6, 0.72, 3.29], [4.34, 3.97, 10.25], [2.06, 5.38, 7.04], [7.08, 9.41, 9.07], [9.94, 3.69, 8.93], [10.12, 5.73, 6.12], [9.58, 9.46, 0.24], [7.01, 1.71, 9.15]]}}, "density": {"method": "The volume that VASP's r²SCAN+rVV10 gave after the learned potential's quench.", "known_error": "It was 4% from the measured density (root mean square) in 45 oxide glasses and dense films.", "g_per_cm3": 6.76}, "thermal_conductivity": {"method": "Calculated by the harmonic theory of Allen and Feldman, in r²SCAN+rVV10 without spin, by our plane-wave PAW DFT code. That relaxed the cell's atoms again at its volume, to 0.003 eV/Å, and found its force constants by perturbation theory, at 500 eV and Γ. They were interpolated to 4×4×4 wavevectors, with the long-ranged forces of the Born charges. A mode's diffusivity sums its couplings to the others by the heat flux, and we gave that sum's delta function a Gaussian's standard deviation of 1.1 meV, which is four spacings of the lower half of the modes. The modes have Bose–Einstein statistics, and the structure is frozen at every temperature. Anharmonicity, the long free paths of sound waves, any electrons' heat and a film's interfaces are left out.", "known_error": "It usually reads low, and it failed its check on films. For about 55 bulk oxide glasses at room temperature, it gave a median 0.8 of the measured value, and 0.65 to 1.1 for eight in ten. About a quarter of those were measured as diffusivities, which we multiplied by our own heat capacities. For 19 oxide and nitride films the median was 0.8 too, but that range was 0.5 to 1.6, and it predicted the changes between one laboratory's films no better than assuming none. In–Zn and In–Ga–Zn oxides read 0.45 to 0.75, and no oxide of Hf or Zr could be checked. Other temperatures are nearly unchecked, and the cold values can be much lower still, as Si₃N₄'s was at 100 K.", "at_300_k_w_per_m_k": 0.822, "along_x_y_and_z_at_300_k_w_per_m_k": [0.861, 0.853, 0.752], "by_temperature_w_per_m_k": {"100 K": 0.417, "150 K": 0.574, "200 K": 0.687, "250 K": 0.766, "300 K": 0.822, "400 K": 0.891, "500 K": 0.928, "600 K": 0.951}}, "dielectric_response": {"method": "Perturbation theory in r²SCAN+rVV10 by our DFT code, on a shifted 2×2×2 mesh, with the ions' part from the harmonic modes at Γ. One soft mode can dominate that part in a cell.", "known_error": "These weren't themselves checked against measurements. In 356 oxide cells both constants were a median 2% above those of a method in VASP, whose static constant erred by about 25% against measured oxides. That one was 1.6 to 1.8 times too high for five of nine films with much La or Zr, and only 0.4 to 0.6 of the four highest measured constants, those of Nb₂O₅, SrTa₂O₆, LaLuO₃ and a bismuth borate.", "electronic_dielectric_constant": 6.05, "static_dielectric_constant": 24.9, "mean_born_charges_e": {"Lu": 3.66, "N": -3.4, "O": -2.72, "Zr": 4.92}}, "notes_on_the_results": {"remarks": ["4 of the 6 melts showed Bragg peaks at first, and ended amorphous only when cooled again, faster."]}, "run_times": ["r²SCAN+rVV10 relaxation, perturbation theory with a field and Allen–Feldman sums in our DFT code (99 atoms): 681 s on 16 vCPUs (AMD EPYC)."]}